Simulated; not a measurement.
{"formula": "La2Pd6Si", "space_group": "Immm", "property": "Bader charges", "method": {"name": "r²SCAN, with Bader's analysis of the density", "program": "our DFT code", "known_error": "In our tests on over 100 crystals, our DFT code's and VASP's mean charges of an element differed by 0.01 e in the median, and by about 0.3 e at most, in perchlorates, where our DFT code's match a calculation with all the electrons."}, "notes": ["A Bader charge is not an oxidation state: in a salt it's usually smaller, and in an alloy it also counts how the atoms share the space.", "Our own script averages the atoms' charges, and gives any maximum of the density on a bond between two like atoms of a non-metal or metalloid to those atoms.", "Electrons between the atoms, as in an electride, count as an atom's unless the density has a maximum there."], "structure": {"cell": {"a": 5.931, "b": 6.48, "c": 8.818}, "sites": [["La", "4i", 0, 0, 0.2389], ["Pd", "4j", 0.5, 0, 0.2718], ["Pd", "8n", 0.2398, 0.2825, 0], ["Si", "2b", 0, 0.5, 0.5]], "relaxed_in": "r²SCAN", "starting_structure": "a calculated one from the Alexandria database"}, "values": {"mean_charges_e": {"La": 1.62, "Pd": -0.66, "Si": 0.71}, "mean_basin_volumes_Å3": {"La": 19.8, "Pd": 19.7, "Si": 11.6}}, "ground_state": {"method": "r²SCAN", "program": "our DFT code", "energy_above_hull_meV_per_atom": 15, "magnetic_order": "none"}, "notes_on_the_results": {"notes": ["The remaining notes are on the crystal's structure and ground state.", "The crystal lies 15 meV per atom above another structure of this formula, one built by analogy with a form of La₂Pd₆Be, in space group R-3m."]}, "run_times": {"this_property": ["Our DFT code, r²SCAN single point with Bader charges (9 atoms, 576 k-points): 42 s on 4 vCPUs (AMD EPYC)."]}}